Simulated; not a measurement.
{"formula": "In5S8", "space_group": "F-43m", "property": "surface energy and work function", "of": {"face": "(3 3 1)", "terminations": ["half a plane of S, with 2 In at 0.65 Å beneath it as cut", "half a plane of S, with In at 0.68 Å beneath it as cut"]}, "method": {"name": "r²SCAN on a slab", "program": "dft", "known_error": "In our r²SCAN tests, work functions were 0.2 eV too low on average and up to 0.7 (37 faces of 16 crystals), and five elements' mean surface energies within 21% of measurement; compounds' are untested."}, "notes": ["The surface stress is rough: in our test on one face of a metal, it went from 0.8 to 1.9 N/m with the mesh and the thickness.", "The cut leaves half of one plane on each side, and a face that ends in a whole plane can have very different values.", "The cut breaks 11.1 In–S (2.50 to 2.68 Å) bonds per nm², for the two new faces together.", "The slab's two sides differ, so its energy and stress are their means, and any pair of numbers is in the order of the terminations.", "The slab is bare and stoichiometric. A learned potential (PET-OMat) chose its cut and starting positions, from which r²SCAN relaxed it, with its middle held. A reconstruction may have been missed, and no other thickness was tried."], "caution": "Some of these results are doubtful; see the notes after them.", "values": {"mean_surface_energy_J_per_m2": 0.14, "work_function_eV": [6.51, 5.6], "mean_tensile_surface_stress_averaged_over_directions_N_per_m": 0.1, "outer_atoms_move_out_from_slab_middle_A": [{"S": 0.17}, {"S": 0.04}]}, "structure": {"cell": {"a": 10.748}, "sites": [["In", "4a", 0, 0, 0], ["In", "16e", 0.3821, 0.3821, 0.3821], ["S", "16e", 0.1341, 0.1341, 0.1341], ["S", "16e", 0.6221, 0.6221, 0.6221]], "relaxed_in": "r²SCAN", "starting_structure": "a calculated one from the Alexandria database", "slab": {"atoms": 65, "thickness_A": 12.3, "surface_cell": {"a": 7.6, "b": 16.99, "gamma": 77.1}}}, "ground_state": {"method": "r²SCAN", "program": "dft", "energy_above_hull_meV_per_atom": 94, "magnetic_order": "ferromagnetic"}, "notes_on_the_results": {"notes": ["Relaxing forms new S–S bonds of 2.04 Å.", "It moves S atoms by up to 2.9 Å, so the values are of a face that has rearranged, and may no longer end as it was cut.", "The surface energy is so low that long-range dispersion forces, which r²SCAN lacks, may add much to it.", "The slab loses the crystal's weak moments, of up to 0.18 μB, so its energy is counted from the crystal without them. A run can lose moments even where they would lower its energy, so a slab with moments may be lower.", "The atoms of so soft a crystal can stay where the learned potential left them, with forces under the limit, so the outer atoms' moves are unsure.", "The remaining notes are on the crystal's structure and ground state.", "DFT often gives a metal weak moments that the real one lacks, so this one's may not be real."]}, "run_times": {"this_property": ["The learned potential PET-OMat, first guess at the structure, which DFT may not use (13 atoms): 8 s on 4 vCPUs (AMD EPYC).", "The learned potential PET-OMat, screening and relaxations of candidate slabs, 3 runs (at most 96 atoms): from 1.9 min to 2.2 min (both of those: 1 face) on 16 vCPUs (AMD EPYC), summing to 6.2 min.", "r²SCAN relaxation in a fixed cell, 7 runs (spin-polarised, cell with vacuum): from 28 s (26 atoms, 25 k-points, 4 steps) to 12 min (65 atoms, 15 k-points, 8 steps) on 16 vCPUs (Intel Xeon), summing to 39 min.", "r²SCAN single point, 10 runs: from 34 s (26 atoms, 64 k-points, spin-polarised, cell with vacuum) to 16 min (65 atoms, 32 k-points, spin-polarised, cell with vacuum) on 16 vCPUs (Intel Xeon), summing to 35 min.", "r²SCAN single point (13 atoms, 704 k-points): 2.3 min on 4 vCPUs (Intel Xeon).", "r²SCAN single point with band energies, 3 runs (cell with vacuum): from 64 s (26 atoms, 64 k-points, bands at 10 k-points, spin-polarised) to 2.8 min (52 atoms, 40 k-points, bands at 14 k-points) on 16 vCPUs (Intel Xeon), summing to 5.0 min.", "Together these used 23 vCPU-hours.", "These runs were for 4 cuts of its faces together."]}}